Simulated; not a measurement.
{"formula": "YHfNi", "space_group": "P4/nmm", "property": "orbital make-up of the electronic states", "method": {"name": "r²SCAN, with Löwdin's projections of the states", "program": "our DFT code", "known_error": "In our tests on 61 crystals, our DFT code and VASP agreed within 0.05 eV on a centre and 1 point on a share nine times in ten, but another choice of orbitals often changes a share by 10 to 60% of itself, and typically moves a centre by 0.1 eV, or by 0.3 for an early metal's d and 0.7 for a metal's p."}, "notes": ["Our DFT code projects the states on free atoms' orbitals, made orthogonal by Löwdin's method, and our own script averages over energy, so counts and shares are approximate.", "A shell's centre is the mean energy of the middle 80% of its filled states, over all its element's atoms, and its marks are the means around their 10% and 90% points. Its count includes its share of the bonds, so a formally empty shell has one too.", "Energies are from the Fermi level, and states are counted down to −12 eV, or −17 for Y 4d and Hf 5d. A shell may have gaps between its marks, so its centre is a mean and needn't be a level. Weight in a distant band can pull a mark far out, and the centre too.", "Densities of states are of both spins, and are converged to about 5%, except beside narrow peaks and in dips. Those at the Fermi level are averaged over about 0.1 eV, so beside a steep edge they take in its tail.", "The rest of the states lies in shells that aren't named, such as most elements' outer s, or in no orbital, as between the atoms. Most metals' empty p shells aren't projected on, so their neighbours' counts and shares take in part of that weight.", "The d shell of Y is wide enough to take in part of the neighbours' states, so its weight in the filled states and at the Fermi level can be too high.", "These states are calculated without spin–orbit coupling, which would split Hf 5d."], "structure": {"origin_choice": 2, "cell": {"a": 4.495, "c": 6.38}, "sites": [["Y", "2c", 0.25, 0.25, 0.3826], ["Hf", "2a", 0.75, 0.25, 0], ["Ni", "2c", 0.25, 0.25, 0.8046]], "relaxed_in": "r²SCAN", "starting_structure": "a calculated one from the Alexandria database"}, "values": {"filled_shells": {"Y 4d": {"electrons_per_atom": 2.1, "centre_eV": -1.36, "lower_mark_eV": -3.4, "upper_mark_eV": -0.2}, "Hf 5d": {"electrons_per_atom": 3.2, "centre_eV": -1.9, "lower_mark_eV": -3.5, "upper_mark_eV": -0.3}, "Ni 3d": {"electrons_per_atom": 8.8, "centre_eV": -2.29, "lower_mark_eV": -2.9, "upper_mark_eV": -1.6}}, "states_at_the_fermi_level_per_eV_per_atom": 0.97, "mean_states_per_eV_per_atom_in_ranges_from_the_fermi_level": {"−1.5 to 0 eV": 0.8, "−0.3 to 0 eV": 1.17, "0 to 0.3 eV": 0.66, "0 to 1.5 eV": 0.65}, "shares_at_the_fermi_level_percent": {"Y 4d": 40, "Hf 5d": 26, "Ni 3d": 10, "the rest": 23}, "states_at_the_fermi_level_per_eV_per_atom_of_its_element": {"Y 4d": 1.18, "Hf 5d": 0.77, "Ni 3d": 0.3}}, "ground_state": {"method": "r²SCAN", "program": "our DFT code", "energy_above_hull_meV_per_atom": 18, "magnetic_order": "none"}, "notes_on_the_results": {"notes": ["Within 1.5 eV of the Fermi level the density of states, per eV and atom and averaged over about 0.1 eV, is highest (1.29) at +1.10 eV. It stays above half of that from +0.88 to +1.38 eV. Within 1.5 eV of the Fermi level it is lowest (0.26) at −1.20 eV."]}, "run_times": {"this_property": ["Our DFT code, r²SCAN single point with density of states (6 atoms, 384 k-points, 2,475-point k-mesh for the density of states): 40 s on 4 vCPUs (AMD EPYC)."]}}